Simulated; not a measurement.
{"formula": "AgAu3Zn6", "space_group": "P2_1/m", "property": "Mössbauer parameters", "of": {"nucleus": "197Au"}, "method": {"name": "r²SCAN", "program": "dft", "known_error": "Those of linear gold(I) were 11 to 38% too small, and those of square-planar gold(III) up to 1.9 mm/s off, most of all where the measured one is near zero."}, "notes": ["Spin–orbit coupling is left out, which can move the gradients at and beside Au. In our tests it moved some heavy elements' by next to nothing, and Bi's in Bi₂Se₃ by over half.", "Where the asymmetry is near 1, the signs and Vzz's axis say little.", "The line was fitted to shifts from −1.47 to +2.45 mm/s, so one outside that range may be further off."], "caution": "Some of these results are doubtful; see the notes after them.", "values": {"sites": {"Au1": {"isomer_shift_mm_per_s": null, "quadrupole_splitting_mm_per_s": 0.64, "Vzz_1e21_V_per_m2": 5.46, "asymmetry": 0.84, "Vzz_axis": "towards a neighbouring Zn"}, "Au2": {"isomer_shift_mm_per_s": null, "quadrupole_splitting_mm_per_s": -0.44, "Vzz_1e21_V_per_m2": -4.01, "asymmetry": 0.42, "Vzz_axis": "along c"}, "Au3": {"isomer_shift_mm_per_s": null, "quadrupole_splitting_mm_per_s": 0.55, "Vzz_1e21_V_per_m2": 4.45, "asymmetry": 1.0}}}, "structure": {"cell": {"a": 7.479, "b": 4.483, "c": 9.713, "beta": 109.62}, "sites": [["Ag", "2e", 0.111, 0.25, 0.0689], ["Au", "2e", 0.3231, 0.25, 0.8716], ["Au", "2e", 0.6941, 0.25, 0.4734], ["Au", "2e", 0.9184, 0.25, 0.2767], ["Zn", "2e", 0.1067, 0.25, 0.5691], ["Zn", "2e", 0.3042, 0.25, 0.3664], ["Zn", "2e", 0.5036, 0.25, 0.6691], ["Zn", "2e", 0.5052, 0.25, 0.175], ["Zn", "2e", 0.7055, 0.25, 0.9709], ["Zn", "2e", 0.903, 0.25, 0.7682]], "relaxed_in": "r²SCAN", "starting_structure": "a calculated one from the Alexandria database"}, "ground_state": {"method": "r²SCAN", "program": "dft", "energy_above_hull_meV_per_atom": 24, "magnetic_order": "none"}, "notes_on_the_results": {"notes": ["The parameters are for atoms at rest. Velocities are for the γ ray of 77.3 keV. The splitting has the sign of eQVzz, for the ground level's tabulated quadrupole moment Q of +547 mb (Stone, IAEA, INDC(NDS)-0833, 2021). A site's number counts its element's sites in the structure's order.", "At Au1 the isomer shift comes out as +2.40 mm/s.", "At Au1, a coarser mesh of k-points changes the quadrupole splitting by 0.03 mm/s.", "At Au2 the isomer shift comes out as +2.80 mm/s.", "At Au2, a coarser mesh of k-points changes the quadrupole splitting by 0.07 mm/s.", "At Au3 the isomer shift comes out as +2.06 mm/s.", "At Au3, a coarser mesh of k-points changes the quadrupole splitting by 0.03 mm/s.", "At Au3 the asymmetry is so near 1 that the quadrupole splitting and Vzz have no sign.", "By Löwdin's projections in the DFT code, Au1's d orbitals hold 9.78 electrons, and dxy + dx²−y² − (dxz + dyz)/2 − dz² is −0.01, with z along the axis of Vzz; Au2's d orbitals hold 9.77 electrons, and dxy + dx²−y² − (dxz + dyz)/2 − dz² is 0.00, with z along the axis of Vzz; Au3's d orbitals hold 9.78 electrons, and dxy + dx²−y² − (dxz + dyz)/2 − dz² is 0.00, with z along the axis of Vzz. These counts move charge from anions to cations, so they compare only between sites with like neighbours, and to about 0.03 electron. A positive imbalance makes Vzz more positive, but uneven p orbitals, which aren't counted, often outweigh it.", "The isomer shift is against a source in Pt, from the density at the nucleus by a straight line that is fitted to the measured shifts of 12 sites. It misses those by nearly a fifth of their range, so the shift isn't given as a value."]}, "run_times": {"this_property": ["r²SCAN single point with electric field gradients (20 atoms, 616 k-points): 47 s on 16 vCPUs (Intel Xeon).", "r²SCAN single point with electric field gradients on a coarser k-mesh as a check (20 atoms, 280 k-points): 2.5 min on 4 vCPUs (Intel Xeon).", "r²SCAN single point (20 atoms, 280 k-points): 85 s on 16 vCPUs (Intel Xeon).", "Together these used 45 vCPU-minutes."]}}